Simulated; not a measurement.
{"formula": "Fe3Pu(BO3)4", "space_group": "C2", "property": "Mössbauer parameters", "of": {"nucleus": "57Fe"}, "method": {"name": "r²SCAN", "program": "dft"}, "notes": ["The parameters are for atoms at rest. Velocities are for the γ ray of 14.41 keV. They are calculated without the U, on the structure and in the magnetic order that r²SCAN+U gave. The splitting has the sign of eQVzz, for the excited level's tabulated quadrupole moment Q of +160 mb (Stone, IAEA, INDC(NDS)-0833, 2021). A site's number counts its element's sites in the structure's order.", "The isomer shift is against α-iron, at room temperature, from the density at the nucleus by a straight line that is fitted to the measured shifts of 37 sites. It puts iron(III) oxides about 0.1 mm/s too high, and high-spin iron(II) salts as much too low. A negative field opposes the moment. The field isn't given as a value for a crystal with a gap, or with O, S, F, Cl or Br, since in high-spin iron(III) salts the functional gives only about 55% of the measured one, and in high-spin iron(II) salts the orbital and dipolar parts, which are left out, can cancel most of it.", "Spin–orbit coupling is left out, which can move the gradients at and beside Pu. In our tests it moved some heavy elements' by next to nothing, and Bi's in Bi₂Se₃ by over half.", "The gradients are those of the magnetic state, whose order, uneven filling of the orbitals or slight distortion can give a site a gradient or an asymmetry that the structure's symmetry forbids.", "The remaining notes are on the crystal's structure and ground state.", "In our tests on oxides, the gap in r²SCAN with a U missed measured ones by 0.5 eV on average, and was about as often too wide as too narrow.", "With spin–orbit coupling a gap in r²SCAN+U is usually too narrow, so it needn't be nearer the real one than the gap without.", "r²SCAN+U can choose the wrong magnetic order, or give one to a crystal that really has none."], "caution": "The crystal's structure or ground state is in some doubt; see the notes after the results.", "values": {"sites": {"Fe1": {"isomer_shift_mm_per_s": 0.55, "quadrupole_splitting_mm_per_s": -0.24, "Vzz_1e21_V_per_m2": -1.44, "asymmetry": 0.06, "Vzz_axis": "at 48° to its shortest bond (to O)", "contact_hyperfine_field_T": null, "spin_moment_in_atomic_sphere_μB": 3.92}, "Fe2": {"isomer_shift_mm_per_s": 0.53, "quadrupole_splitting_mm_per_s": -0.24, "Vzz_1e21_V_per_m2": -1.36, "asymmetry": 0.56, "Vzz_axis": "at 37° to its shortest bond (to O)", "contact_hyperfine_field_T": null, "spin_moment_in_atomic_sphere_μB": 3.93}}, "mean_isomer_shift_mm_per_s": 0.54}, "structure": {"cell": {"a": 7.435, "b": 9.696, "c": 6.102, "beta": 112.06}, "sites": [["Fe", "2a", 0, 0, 0], ["Fe", "4c", 0.2273, 0.3214, 0.5563], ["Pu", "2a", 0, 0.5336, 0], ["B", "2b", 0, 0.0487, 0.5], ["B", "2b", 0, 0.6008, 0.5], ["B", "4c", 0.2248, 0.2699, 0.0546], ["O", "2b", 0, 0.1911, 0.5], ["O", "2b", 0, 0.4585, 0.5], ["O", "4c", 0.0711, 0.9768, 0.3544], ["O", "4c", 0.0867, 0.6674, 0.3666], ["O", "4c", 0.1724, 0.339, 0.2175], ["O", "4c", 0.2095, 0.1304, 0.0226], ["O", "4c", 0.212, 0.8494, 0.0894]], "relaxed_in": "r²SCAN+U (U = 2.5 eV on Fe and 1 eV on Pu)", "starting_structure": "a calculated one from the Alexandria database"}, "ground_state": {"method": "r²SCAN+U", "program": "dft", "energy_above_hull_meV_per_atom": 20, "magnetic_order": "antiferromagnetic"}, "notes_on_the_results": {"notes": ["At Fe1 the calculation gives a contact hyperfine field of −28.8 T.", "At Fe2 the calculation gives a contact hyperfine field of −29.0 T.", "By Löwdin's projections, Fe1's d orbitals hold 5.79 electrons, and dxy + dx²−y² − (dxz + dyz)/2 − dz² is −0.01, with z along the axis of Vzz; Fe2's d orbitals hold 5.78 electrons, and dxy + dx²−y² − (dxz + dyz)/2 − dz² is 0.00, with z along the axis of Vzz. These counts move charge from anions to cations, so they compare only between sites with like neighbours, and to about 0.03 electron. A positive imbalance makes Vzz more positive, but uneven p orbitals, which aren't counted, often outweigh it.", "The remaining notes are on the crystal's structure and ground state.", "The crystal's relaxation began in space group R32 with 20 atoms in the primitive cell, and didn't keep that symmetry.", "The ground state's moments on plutonium are the spins alone, without the orbital moments that spin–orbit coupling brings. The real moments on plutonium, and their order, may be quite different, or they may vanish.", "The electrons with a U may settle in several states, and this is the lowest that a search found in this cell. An order of f orbitals can distort a crystal far more here than it really does.", "The ground state's band edges weren't searched for again with spin–orbit coupling, so its gap with that may be too wide."]}, "run_times": {"this_property": ["r²SCAN single point, 3 runs (40 atoms, spin-polarised): from 79 s (24 k-points) to 17 min (108 k-points) on 16 vCPUs (Intel Xeon), summing to 23 min.", "r²SCAN single point with electric field gradients (40 atoms, 108 k-points, spin-polarised): 3.5 min on 16 vCPUs (Intel Xeon).", "Together these used 7.1 vCPU-hours."]}}